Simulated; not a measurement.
{"formula": "Ba4Pd2Bi5", "space_group": "P2/m", "property": "relaxed structure and formation energy", "method": {"name": "r²SCAN+rVV10", "program": "dft"}, "notes": ["A learned potential took the relaxation's first steps, and DFT finished it. No distortion of lower symmetry was looked for, except any that an order of spins or orbitals brings, so the crystal may be unstable against one.", "The values with spin–orbit coupling rest on a further run, with no atom moved. All the others leave it out.", "The hull is built from a list of measured and predicted phases of these elements, in the same method. Most of those were relaxed by a learned potential and then loosely by DFT, which in a few left the potential's cell as it was.", "In our tests the cohesive energies of 22 transition metals missed by 0.4 eV per atom on average, and a compound carries its elements' errors in proportion.", "Without spin–orbit coupling, which lowers free atoms of Tl, Pb, Bi and Po, the cohesive energy is too high.", "The states at the Fermi level are averaged over about 0.1 eV.", "A label such as Ba1 counts that element's sites, in the structure's order.", "The formation energy is relative to bcc Ba, fcc Pd (ferromagnetic in r²SCAN+rVV10, unlike the real metal; the moments lower that metal by about 10 meV per Pd atom) and rhombohedral Bi.", "Our list of phases has no other structure of this formula, so none was compared."], "values": {"formation_energy_eV_per_atom": -0.837, "energy_above_hull_meV_per_atom": 87, "cohesive_energy_eV_per_atom": 3.61, "band_gap_eV": 0.0, "states_at_fermi_level_per_eV_per_atom": 0.42, "unenhanced_sommerfeld_coefficient_mJ_per_K2_per_mol_of_atoms": 0.98, "density_g_per_cm3": 7.92, "volume_Å3_per_atom": 34.42, "magnetic_order": "none", "formation_energy_with_spin_orbit_eV_per_atom": -0.837, "band_gap_with_spin_orbit_eV": 0.0, "states_at_fermi_level_with_spin_orbit_per_eV_per_atom": 0.43, "dimensions_of_bonding": 3, "is_polar": false, "nearest_neighbours_Å": {"Pd–Pd": 2.72, "Pd–Bi": 2.73, "Bi–Bi": 3.15, "Ba–Pd": 3.53}, "neighbours": {"Ba1": "4 Pd (2 at 3.59 and 2 at 3.64 Å) and 6 Bi (2 at 3.65, 2 at 3.71 and 2 at 3.72 Å)", "Ba2": "2 Pd at 3.53 Å and 8 Bi at 3.57 to 3.70 Å", "Pd": "1 Pd at 2.72 Å, 2 Bi at 2.73 and 2.76 Å and 6 Ba (2 at 3.53, 2 at 3.59 and 2 at 3.64 Å)", "Bi1": "4 Bi (2 at 3.31 and 2 at 3.36 Å) and 4 Ba at 3.57 Å", "Bi2": "1 Pd at 2.73 Å, 2 Bi at 3.20 and 3.36 Å and 6 Ba (2 at 3.59, 2 at 3.71 and 2 at 3.72 Å)", "Bi3": "1 Pd at 2.76 Å, 2 Bi at 3.15 and 3.31 Å and 6 Ba (2 at 3.65, 2 at 3.67 and 2 at 3.70 Å)"}, "lowest_mixture_of_other_formulas": [{"formula": "Ba11Bi10", "space_group": "Immm", "share_of_atoms": 0.477, "formation_energy_eV_per_atom": -1.142, "structure_is_by_analogy": true}, {"formula": "BaPd2Bi2", "space_group": "P2_1/m", "share_of_atoms": 0.341, "formation_energy_eV_per_atom": -0.706, "structure_is_from": "the Materials Project"}, {"formula": "BaPdBi2", "space_group": "Cmcm", "share_of_atoms": 0.182, "formation_energy_eV_per_atom": -0.762, "structure_is_by_analogy": true}], "energy_above_that_mixture_meV_per_atom": 87}, "structure": {"cell": {"a": 7.986, "b": 4.998, "c": 9.488, "beta": 91.08}, "sites": [["Ba", "2m", 0.2531, 0, 0.6049], ["Ba", "2m", 0.2794, 0, 0.1349], ["Pd", "2n", 0.4252, 0.5, 0.37], ["Bi", "1b", 0, 0.5, 0], ["Bi", "2n", 0.0839, 0.5, 0.3483], ["Bi", "2n", 0.3796, 0.5, 0.8667]], "relaxed_in": "r²SCAN+rVV10", "before_relaxation": {"source": "a calculated one from the Alexandria database", "space_group": "P2/m", "cell": {"a": 8.127, "b": 5.083, "c": 9.577, "beta": 90.35}, "sites": [["Ba", "2m", 0.2543, 0, 0.6053], ["Ba", "2m", 0.2781, 0, 0.1326], ["Pd", "2n", 0.4225, 0.5, 0.372], ["Bi", "1b", 0, 0.5, 0], ["Bi", "2n", 0.0853, 0.5, 0.3481], ["Bi", "2n", 0.3827, 0.5, 0.8659]]}}, "notes_on_the_results": {"notes": ["No moments survive from a start with parallel spins."], "on_the_method": {"known_error": "On compounds with a large volume per atom in our tests, it missed measured formation enthalpies by 0.06 eV per atom and volumes by 1.7% on average. Its competing phases and elements may have used any of our builds. Put on one zero, their energies agreed within 0.13 meV per atom in nine of ten, but about one magnetic run in fifty ended in another state."}}, "run_times": {"relaxation_and_ground_state": ["The learned potential PET-MAD, first guess at the structure, which DFT may not use (11 atoms): 16 s on 4 vCPUs (AMD EPYC).", "r²SCAN+rVV10 single point (11 atoms, 24 k-points, spin-polarised): 15 s on 4 vCPUs (AMD EPYC).", "r²SCAN+rVV10 single point, 3 runs (11 atoms): from 7 s (90 k-points, spin-polarised, light settings) to 17 s (240 k-points) on 16 vCPUs, summing to 33 s.", "r²SCAN+rVV10 relaxation, 2 runs (11 atoms): 32 s (96 k-points, 6 steps) and 38 s (240 k-points, 5 steps) on 16 vCPUs (Intel Xeon).", "r²SCAN+rVV10 single point with band energies (11 atoms, 120 k-points, bands at 191 k-points): 41 s on 16 vCPUs (Intel Xeon).", "r²SCAN+rVV10 single point with density of states (11 atoms, 54 k-points, 432-point k-mesh for the density of states): 13 s on 16 vCPUs (AMD EPYC).", "r²SCAN+rVV10+SOC single point with density of states (11 atoms, 54 k-points, 432-point k-mesh for the density of states): 83 s on 16 vCPUs (Intel Xeon).", "Together these used 66 vCPU-minutes."]}}